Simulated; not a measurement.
{"formula": "Tl5Br2Cl3", "space_group": "C2/m", "property": "Bader charges", "method": {"name": "r²SCAN+rVV10, with Bader's analysis of the density", "program": "our DFT code", "known_error": "In our tests on over 100 crystals, our DFT code's and VASP's mean charges of an element differed by 0.01 e in the median, and by about 0.3 e at most, in perchlorates, where our DFT code's match a calculation with all the electrons."}, "notes": ["A Bader charge is not an oxidation state: in a salt it's usually smaller, and in an alloy it also counts how the atoms share the space.", "Our own script averages the atoms' charges, and gives any maximum of the density on a bond between two like atoms of a non-metal or metalloid to those atoms.", "The values leave out spin–orbit coupling.", "The remaining notes are on the crystal's structure and ground state.", "Without spin–orbit coupling, the gap in r²SCAN+rVV10 of a halide of Tl or Pb is typically about 10% too narrow.", "With spin–orbit coupling a gap in r²SCAN+rVV10 is usually too narrow, so it needn't be nearer the real one than the gap without."], "values": {"mean_charges_e": {"Tl": 0.7, "Br": -0.68, "Cl": -0.71}, "mean_basin_volumes_Å3": {"Tl": 31.8, "Br": 38.4, "Cl": 32.1}}, "structure": {"cell": {"a": 16.414, "b": 4.39, "c": 11.535, "beta": 126.65}, "sites": [["Tl", "2a", 0, 0, 0], ["Tl", "4i", 0.0996, 0, 0.4222], ["Tl", "4i", 0.2872, 0, 0.1992], ["Br", "4i", 0.3498, 0, 0.7404], ["Cl", "2d", 0, 0.5, 0.5], ["Cl", "4i", 0.1156, 0, 0.8617]], "relaxed_in": "r²SCAN+rVV10", "starting_structure": "a calculated one from the Alexandria database"}, "ground_state": {"method": "r²SCAN+rVV10", "program": "our DFT code", "energy_above_hull_meV_per_atom": 47, "magnetic_order": "none"}, "run_times": {"this_property": ["Our DFT code, r²SCAN+rVV10 single point with Bader charges (10 atoms, 135 k-points): 11 s on 16 vCPUs (Intel Xeon)."]}}